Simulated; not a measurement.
{"formula": "Gd", "space_group": "P6_3/mmc", "property": "optical response and colour of a metal", "method": {"name": "r²SCAN", "program": "dft", "known_error": "In our tests on 21 metals, its reflectance near 633 nm missed the measured one by 4 percentage points in the median, but by 19 to 28 in copper, TiN and AuAl₂, and in an earlier test by 38 in VN."}, "notes": ["The spectrum is that of independent particles, without local fields or spin–orbit coupling. The free electrons' damping isn't calculated, but taken as 0.1 eV. The transitions between bands are smeared by 0.1 eV, and their lifetimes, which would smooth peaks and dips, are left out.", "A reflectance is a flat surface's at normal incidence, and the colour is that of its mirror reflection in daylight. They and ε are means over polarisations. The film is free-standing and has that mean ε, and the sunlight is AM1.5G. The sphere is far smaller than the wavelength, and a value for a range is a mean over photon energy. The dip is the lowest clear local minimum from 390 to 750 nm, and its place is only rough.", "These are the figures of the magnetic order that is given, and can change much with that order. The plasma energy and colour can be far off if the moments are false. r²SCAN misplaces the f levels of Gd, so the transitions from or to them are unreliable.", "The lowest plasmon is taken as the first energy at which ε₁ rises through zero with an ε₂ under 2, or under 5 if that zero is sharp. The strongest peak of energy loss can lie far higher. Over 8 eV ε₁ often grazes zero, so the plasmon can be many eV wide, and another zero could have counted. Its energy hasn't been tested against measurement.", "The remaining notes are on the crystal's structure and ground state.", "r²SCAN can choose the wrong magnetic order in a metal."], "structure": {"cell": {"a": 3.639, "c": 5.908}, "sites": [["Gd", "2c", "1/3", "2/3", 0.25]], "relaxed_in": "r²SCAN", "starting_structure": "a measured one from the Crystallography Open Database"}, "values": {"unscreened_plasma_energy_of_free_electrons_eV": 3.04, "least_unscreened_plasma_energy_over_polarisations_eV": 2.87, "polarisation_of_plasmon_and_onset": "along c", "lowest_plasmon_eV": 11.65, "interband_onset_eV": null, "reflectance_percent": {"450 nm": 51, "550 nm": 52, "633 nm": 57, "650 nm": 58}, "permittivity_at_633_nm": {"ε1": -3.8, "ε2": 18}, "dip_in_reflectance": {"wavelength_nm": 510, "reflectance_percent": 49}, "interband_ε2": {"0.5 eV": 12, "0.75 eV": 29, "1 eV": 38, "1.25 eV": 33, "1.5 eV": 22, "2 eV": 17, "3 eV": 12, "5 eV": 4.5}, "plasmonic_quality_−ε1/ε2_at_633_nm": 0.21, "colour_CIELAB": {"L*": 77, "a*": 4, "b*": 1, "C*": 5}, "sunlight_absorbed_by_an_opaque_piece_percent": 44, "daylight_through_a_10_nm_film_percent": 29, "width_of_hyperbolic_range_eV": 0.0, "absorption_of_a_small_sphere_in_water_um2_per_um3": {"400 to 700 nm": 18, "700 to 1350 nm": 5.1}, "mean_interband_ε2_from_800_to_2500_nm": 29}, "ground_state": {"method": "r²SCAN", "program": "dft", "energy_above_hull_meV_per_atom": 0, "magnetic_order": "ferromagnetic"}, "notes_on_the_results": {"notes": ["The free electrons' plasma energy is 3.04 eV (2.9 across c and 3.3 along c). The plasmon is given for light polarised along c, where the crystal conducts best. That polarisation's ε₁ first rises through zero at 0.48 eV, but with an ε₂ of 27 that is too damped to count as a plasmon. The lowest zero that is sharp, or has little loss, is the plasmon at 11.65 eV.", "Up to 8 eV, the mean ε₂ of the transitions between bands has a local peak of 40 at 1.1 eV. For light polarised along c, the ε₂ of the transitions between bands is already over 1 at 0.3 eV, the lowest energy that is looked at, so no onset is given. A clear window, in which it stays under 1 just above the plasmon, is looked for only where the plasmon lies under 5 eV.", "At 633 nm, by axis, ε is −0.67 + 19i across c and −10 + 17i along c. Depending on the polarisation, it reflects 53% across c and 65% along c, a contrast of 12 points.", "The absorption of a small sphere of it in water has no strong, clear peak between 0.5 and 5 eV, but rises to 101 μm² per μm³ by 5 eV. The sphere's plasmon needs ε₁ near −3.5 and a small ε₂.", "From 1.31 eV to 1.88 eV, ε₁ is negative for one polarisation and positive for another, and that is the widest of several such stretches. But to count as hyperbolic it has to be larger in size than ε₂ in both, and no such range is 0.05 eV wide. Within that stretch it comes nearest at 1.56 eV, where ε is 4.3 + 21i across c and −6.1 + 25i along c."]}, "run_times": {"this_property": ["r²SCAN single point with independent-particle optics (2 atoms, 3,888 k-points, 43 empty bands, spin-polarised): 16 min on 4 vCPUs (AMD EPYC)."]}}